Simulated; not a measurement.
{"material": "amorphous Si₅₀Al₃₅Sr₁₅ oxynitride with 11% N", "family": "silicate glasses and oxynitrides", "design": {"base": "Si", "second": "Al", "second_percent": 35, "third": "Sr", "third_percent": 15, "fourth": null, "fourth_percent": 0, "nitrogen": 11}, "nominal_atomic_percent": {"Al": 13.53, "N": 6.75, "O": 54.61, "Si": 19.32, "Sr": 5.8}, "method": "One cell of this glass, which learned potentials quenched from the melt and DFT then relaxed. One cell's values scatter about the glass's. Springs kept the hot anions from pairing. So fast a quench leaves more disorder than a real glass has, and the composition may really crystallise or unmix. VASP then calculated the cells in r²SCAN+rVV10 at one k-point, without spin. A learned potential proposes how the ions follow a strain or a field, and directions in which it slides are pinned. That can leave one cell's modulus a fifth too high. The moduli are Voigt's averages, an upper bound. Neighbours are counted within 1.32 times the cation's usual distance to its three nearest anions, and their means are over the cations. The mean bond length averages each kind of bond's median. The formation energy is from the elements' crystals and molecules, with no correction. The electrons' responses are plain r²SCAN's. The spectrum is of independent electrons on a finer mesh, with the empty bands raised by HSE06's shift. Tauc's line is fitted where α is 30,000 to 200,000 per cm, and no gap is given where it ends well below the cells' lowest transitions. The index is at 633 nm, from ε∞ in a finite field, with that spectrum's dispersion.", "check_against_measurements": {"summary": "Against measurements on dense films and bulk glasses of oxides and oxynitrides, this method's mean error, and its root-mean-square error in a change, were: density 1% low and 5% (45 cases); Young's modulus 18% low and 21% (29 cases); index 1% high and 3% (34 cases); dielectric constant κ 3% low and 37% (76 cases); Tauc gap 13% low and 23% (31 cases, and 1 with no value). Over amorphous materials of all sorts, they were 1% high and 2% for 50 bond lengths, and 1% high and 13% for 53 coordination numbers. No formation energy or thermal conductivity was compared.", "properties": {"density": {"bar": "met", "least_change_taken_as_resolved": "12%"}, "Young's modulus": {"bar": "missed, with an error in a change of 21% (23% among films), against a bar of 11% and 64% for predicting no change", "least_change_taken_as_resolved": "26%"}, "refractive index": {"bar": "missed, with an error in a change of 4.1% among films, against a bar of 3.5% and 19% for predicting no change", "least_change_taken_as_resolved": "7%"}, "dielectric constant κ": {"bar": "missed, with an error in a change of 37% (45% among films), against a bar of 15% and 90% for predicting no change", "least_change_taken_as_resolved": "45%"}, "Tauc gap": {"bar": "missed, with an error in a change of 23%, against a bar of 9% and 39% for predicting no change", "least_change_taken_as_resolved": "26%"}, "mean bond length": {"bar": "missed, with an error in a change of 2.7% among films, against a bar of 2% and 22% for predicting no change", "least_change_taken_as_resolved": "4%"}, "mean coordination number": {"bar": "missed, with an error in a change of 13% (15% among films), against a bar of 10% and 69% for predicting no change", "least_change_taken_as_resolved": "17%"}}}, "atoms_in_the_cell": {"Al": 14, "N": 6, "O": 56, "Si": 19, "Sr": 6}, "density_g_per_cm3": 2.902, "youngs_modulus_gpa": 87.857, "mean_coordination": 4.538, "mean_bond_length_angstrom": 1.943, "formation_energy_ev_per_atom": -2.935, "bulk_modulus_gpa": 64.853, "shear_modulus_gpa": 34.475, "failures": [], "structure_from_the_learned_potential": {"cubic_cell_side_angstrom": 11.183, "positions_angstrom": {"Al": [[8.812, 5.651, 10.53], [5.848, 10.068, 6.027], [1.555, 6.041, 7.278], [2.421, 7.264, 3.178], [1.548, 2.664, 10.554], [10.678, 1.672, 7.148], [0.428, 5.093, 10.398], [4.929, 11.009, 10.488], [1.478, 2.061, 4.849], [10.914, 10.536, 5.251], [7.054, 9.206, 1.677], [4.535, 7.419, 1.115], [7.008, 2.855, 3.668], [8.517, 11.064, 10.915]], "N": [[9.549, 7.617, 4.894], [8.868, 10.334, 9.117], [1.776, 4.271, 0.292], [0.448, 6.059, 8.792], [3.984, 2.216, 7.023], [2.622, 2.611, 9.086]], "O": [[2.379, 5.71, 2.436], [9.704, 2.018, 8.515], [3.693, 6.251, 0.148], [9.634, 2.458, 6.022], [6.039, 2.563, 5.132], [6.191, 4.588, 7.034], [6.697, 4.288, 2.659], [5.192, 6.624, 2.499], [4.282, 9.262, 6.462], [4.327, 4.25, 1.765], [9.186, 7.006, 9.519], [4.027, 0.25, 9.045], [8.705, 1.684, 10.881], [2.783, 7.336, 7.297], [0.242, 3.095, 4.117], [1.167, 1.049, 11.073], [1.27, 9.54, 0.348], [9.755, 4.9, 4.765], [5.511, 2.376, 9.371], [10.549, 8.48, 7.839], [6.626, 10.774, 10.082], [5.18, 6.879, 6.221], [8.541, 4.03, 9.917], [5.002, 0.264, 5.31], [0.404, 10.43, 9.287], [2.717, 10.944, 2.074], [5.66, 10.081, 2.509], [3.217, 2.061, 4.558], [2.336, 4.533, 6.985], [7.555, 10.937, 1.275], [9.367, 6.118, 7.112], [10.305, 5.679, 0.352], [3.774, 9.718, 10.965], [5.03, 4.983, 4.504], [0.719, 9.109, 5.339], [3.183, 7.759, 4.635], [10.17, 10.662, 0.386], [5.15, 0.863, 0.662], [8.749, 2.797, 3.633], [10.59, 11.036, 6.997], [0.884, 0.472, 4.679], [9.444, 10.224, 4.429], [7.412, 5.978, 5.188], [3.106, 8.323, 1.864], [6.37, 1.65, 2.652], [6.649, 10.6, 7.468], [11.024, 3.315, 10.223], [0.666, 6.481, 5.821], [6.802, 8.396, 9.127], [7.089, 9.171, 5.193], [8.209, 8.698, 0.246], [8.165, 8.55, 2.845], [7.207, 6.206, 10.933], [1.161, 2.243, 6.705], [5.898, 8.301, 0.483], [0.635, 7.451, 3.335]], "Si": [[7.252, 9.964, 8.797], [8.972, 6.137, 5.538], [9.87, 3.261, 4.66], [9.507, 2.718, 9.944], [6.093, 0.321, 1.871], [2.49, 3.026, 7.442], [10.208, 6.9, 8.292], [4.594, 1.842, 5.458], [2.761, 9.772, 1.067], [7.123, 7.793, 10.615], [3.051, 5.065, 1.06], [5.944, 5.516, 5.804], [3.847, 7.726, 6.122], [0.43, 10.84, 10.911], [0.101, 7.677, 4.926], [10.283, 10.016, 8.332], [4.151, 1.858, 8.714], [8.466, 8.924, 4.407], [5.307, 5.075, 2.902]], "Sr": [[3.028, 10.411, 4.282], [0.119, 4.899, 2.487], [7.169, 2.629, 7.509], [10.247, 8.417, 1.436], [2.708, 9.366, 8.671], [6.32, 3.146, 0.33]]}}, "structure_relaxed_by_dft": {"cubic_cell_side_angstrom": 11.142, "positions_angstrom": {"Al": [[8.774, 5.641, 10.489], [5.827, 10.04, 5.988], [1.554, 6.014, 7.253], [2.393, 7.225, 3.179], [1.55, 2.644, 10.521], [10.658, 1.669, 7.11], [0.441, 5.079, 10.36], [4.904, 10.967, 10.449], [1.506, 2.067, 4.807], [10.881, 10.509, 5.213], [7.01, 9.193, 1.686], [4.516, 7.428, 1.138], [7.014, 2.862, 3.642], [8.459, 10.978, 10.885]], "N": [[9.5, 7.581, 4.897], [8.83, 10.303, 9.062], [1.794, 4.258, 0.274], [0.445, 6.038, 8.76], [3.986, 2.193, 6.982], [2.62, 2.583, 9.046]], "O": [[2.367, 5.679, 2.43], [9.685, 2.036, 8.468], [3.681, 6.267, 0.16], [9.597, 2.394, 5.96], [6.071, 2.559, 5.117], [6.143, 4.532, 7.047], [6.71, 4.311, 2.657], [5.186, 6.627, 2.512], [4.267, 9.236, 6.425], [4.338, 4.251, 1.758], [9.156, 7.024, 9.509], [4.009, 0.21, 8.995], [8.667, 1.65, 10.83], [2.762, 7.321, 7.284], [0.266, 3.096, 4.093], [1.162, 1.038, 11.062], [1.252, 9.48, 0.348], [9.713, 4.862, 4.782], [5.508, 2.317, 9.339], [10.52, 8.453, 7.789], [6.601, 10.727, 10.052], [5.162, 6.839, 6.232], [8.502, 4.013, 9.907], [5.008, 0.271, 5.246], [0.394, 10.405, 9.26], [2.665, 10.924, 2.075], [5.604, 10.052, 2.527], [3.236, 2.086, 4.512], [2.362, 4.526, 6.941], [7.493, 10.919, 1.292], [9.303, 6.086, 7.122], [10.274, 5.678, 0.346], [3.759, 9.674, 10.947], [4.993, 4.945, 4.5], [0.719, 9.078, 5.292], [3.169, 7.706, 4.626], [10.112, 10.598, 0.401], [5.09, 0.87, 0.661], [8.755, 2.791, 3.551], [10.576, 10.998, 6.96], [0.902, 0.481, 4.65], [9.404, 10.189, 4.405], [7.37, 5.916, 5.19], [3.082, 8.305, 1.894], [6.311, 1.686, 2.637], [6.608, 10.604, 7.428], [10.983, 3.302, 10.221], [0.652, 6.446, 5.806], [6.751, 8.372, 9.067], [7.059, 9.12, 5.175], [8.168, 8.737, 0.221], [8.131, 8.501, 2.819], [7.184, 6.211, 10.915], [1.174, 2.242, 6.66], [5.875, 8.292, 0.488], [0.609, 7.399, 3.315]], "Si": [[7.221, 9.942, 8.744], [8.926, 6.103, 5.541], [9.848, 3.232, 4.622], [9.475, 2.698, 9.915], [6.03, 0.341, 1.882], [2.504, 3.02, 7.409], [10.173, 6.885, 8.272], [4.608, 1.85, 5.414], [2.732, 9.739, 1.078], [7.093, 7.793, 10.565], [3.052, 5.056, 1.05], [5.904, 5.464, 5.814], [3.834, 7.691, 6.11], [0.412, 10.796, 10.889], [0.087, 7.639, 4.906], [10.248, 9.988, 8.287], [4.14, 1.821, 8.668], [8.435, 8.88, 4.382], [5.304, 5.075, 2.903]], "Sr": [[3.031, 10.354, 4.266], [0.105, 4.87, 2.466], [7.153, 2.566, 7.487], [10.21, 8.318, 1.379], [2.673, 9.318, 8.653], [6.313, 3.135, 0.309]]}}, "run_times": ["melt and quench on the learned potential PET-MAD-S 1.6, 6 runs (96 to 101 atoms): 3,089 to 5,055 s each on 4 vCPUs (Intel Xeon).", "r²SCAN+rVV10 relaxation in VASP, 6 runs (96 to 101 atoms): 230 to 446 s each on 16 vCPUs (AMD EPYC, Intel Xeon).", "r²SCAN response to a field in VASP, 4 runs (96 to 101 atoms): 760 to 1,560 s each on 16 vCPUs (AMD EPYC, Intel Xeon).", "r²SCAN+rVV10 force constants in VASP, 4 runs (96 to 101 atoms): 470 to 770 s each on 16 vCPUs (AMD EPYC, Intel Xeon).", "r²SCAN+rVV10 elastic constants in VASP, 6 runs (96 to 101 atoms): 582 to 1,218 s each on 16 vCPUs (AMD EPYC, Intel Xeon).", "HSE06 levels in VASP, 4 runs (96 to 101 atoms): 99 to 169 s each on 16 vCPUs (AMD EPYC, Intel Xeon).", "r²SCAN optical spectrum in VASP, 4 runs (96 to 101 atoms): 408 to 960 s each on 16 vCPUs (AMD EPYC, Intel Xeon)."]}